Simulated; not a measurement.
{"material": "amorphous SiO₂/largely crystalline HfO₂ with an oxide layer of 50% Li and 50% Sr", "family": "dipole layers between amorphous silica and largely crystalline hafnia", "design": {"dopant": "Sr", "codopant": "Li", "share": 50}, "added_cations_1e14_per_cm2": {"Li": 3.63, "Sr": 3.63}, "method": "Learned potentials made this structure. NEP89 quenched the two films, and PET-MAD relaxed them, and then, with every mass set to 25 u, melted the middle of the stack at 5000 K, held it at 3200 K for 4.5 ps, cooled it to 1400 K in 9 ps and then to 100 K, and relaxed it. r²SCAN at 500 eV (PAW, Γ point, dipole correction) then relaxed it for up to 12 steps, towards 0.12 eV/Å. Atoms tagged 0 stayed where the potentials put them, and those tagged 2 moved as one body. The undoped stacks' and crystalline oxides' values were calculated beforehand in the DFT code, with the same PAW files. A threshold shift is the vacuum step of a blank, which is the same stack with a layer of HfO₂, less this stack's.", "check_against_measurements": "This method missed its check: for six elements, differences between mean shifts were 0.32 V off, where 0.25 was allowed and predicting no change gives 0.44. That supports a large change's direction, and not its size. The other quantities are unchecked. No measured shift was compared for Li. Measured with Sr alone, in other stacks: the most negative of five caps of unknown dose (Kirsch et al., Applied Physics Letters, 2008), whose shifts were 0.25 to 0.6 V in size (Sivasubramani et al., VLSI Symposium 2007).", "limits": "There is no silicon channel, gate metal or fixed charge, and the layer was put at the interface by hand. The potentials have no explicit long-range electrostatics. PET-MAD's energies favour large dipoles more than r²SCAN's do, so it probably exaggerates differences between layers. The slab's free faces can set its gap. The melt's height is fixed by an assumed volume for each oxide, which the added thickness mostly repeats.", "note": "This is one small glass. Its step scatters from glass to glass by 0.6 to 1.2 V, depending on the layer, so only the mean of many is a prediction. A state's shares are as the DFT code divides it among the atoms, and another division would give other shares.", "zero_of_the_shifts": "The blank only adds HfO₂ to HfO₂, which should shift nothing, yet its vacuum step lies 0.26 ± 0.05 V from that of the stack with no layer, for an unknown cause. So the zero of these shifts is unsure by about that much, and those from the blank were mostly more negative than the measured ones.", "threshold_shift_of_all_cells_V": {"mean": -0.884, "standard_error": 0.082, "cells": 128, "mean_from_the_stack_with_no_layer": -0.619}, "r2SCAN": {"vacuum_step_hafnia_less_silica_eV": 0.101, "slab_gap_eV": 4.14, "highest_filled_state_shares": {"O": 0.95, "Si": 0.0, "Hf": 0.05, "Li": 0.0, "Sr": 0.0}, "lowest_empty_state_shares": {"O": 0.69, "Si": 0.22, "Hf": 0.02, "Li": 0.02, "Sr": 0.05}, "threshold_shift_V": -1.595, "largest_force_left_eV_per_angstrom": 0.104, "dopants": {"Li": {"effective_coordination_number": 3.56, "oxygen_bond_angstrom": 2.011, "share_of_its_oxygens_on_Si": 0.71, "share_of_its_oxygens_on_Hf": 0.43}, "Sr": {"effective_coordination_number": 5.08, "oxygen_bond_angstrom": 2.529, "share_of_its_oxygens_on_Si": 0.78, "share_of_its_oxygens_on_Hf": 0.44}}, "Si_O_Si_bridges": 40, "oxygens_on_one_Si": 16, "O_O_bonds": 0}, "HSE06_on_that_structure": {"vacuum_step_hafnia_less_silica_eV": 0.022, "slab_gap_eV": 5.147}, "structure_from_the_learned_potentials": {"cell_angstrom": [10.5, 10.5, 28.0], "elements": "O Si Si O O Si Si O O Si O O Si O O O O O Si O O O O O O O O O Si O O Si O O O Si Si O O O Si O O O Si O O Si O O Si Si Si O Si O O O O Si O O Si Si Si O Si Si O O O O Hf Hf O Hf Hf O O O Hf Hf O O O O O O O O O O Hf O O O Hf Hf Hf O O O O O O Hf O Hf O O O O O O O O O Hf Hf Hf O O O Hf O O O Hf O O Hf Hf Hf O O Hf O O Hf O O Hf O Hf O O Li O Li O O Li Sr Sr Sr Li Sr O", "tags": "10001011111010010011000010101010111011110000100001011100011010100010011012111211221212221212222112122111222112121122222121111112121121222211112211111111111111", "positions_angstrom": [[10.37, 0.014, 9.949], [2.773, 7.508, 5.948], [5.548, 6.995, 6.752], [3.584, 1.217, 7.693], [3.45, 0.656, 10.587], [3.217, 6.475, 8.458], [0.565, 0.02, 14.38], [4.618, 4.465, 17.011], [4.744, 9.736, 9.005], [4.348, 0.653, 12.005], [7.722, 2.601, 9.101], [2.497, 7.604, 7.547], [5.148, 3.665, 15.68], [8.548, 8.969, 5.79], [0.393, 4.509, 6.526], [7.325, 8.732, 11.151], [6.854, 7.806, 7.264], [10.115, 5.268, 8.889], [4.312, 0.758, 9.099], [4.921, 4.533, 12.51], [9.142, 8.653, 8.36], [6.147, 5.694, 5.99], [2.276, 0.732, 5.56], [8.913, 0.657, 7.327], [3.129, 7.856, 14.436], [10.33, 0.14, 5.182], [9.846, 0.758, 15.267], [8.212, 4.478, 7.233], [10.209, 0.927, 11.369], [4.796, 1.503, 5.41], [8.605, 0.646, 11.779], [2.027, 4.667, 6.48], [0.958, 8.276, 9.612], [7.445, 3.388, 12.531], [5.165, 2.08, 9.592], [0.05, 9.358, 8.78], [6.188, 3.264, 9.23], [2.354, 3.894, 12.488], [4.256, 2.017, 12.823], [2.009, 0.249, 15.133], [6.69, 4.342, 6.691], [7.545, 0.778, 5.066], [4.416, 7.71, 5.795], [2.776, 3.269, 6.07], [3.744, 3.557, 13.09], [5.593, 3.934, 7.833], [2.401, 5.958, 5.512], [9.656, 5.201, 7.342], [9.346, 6.672, 6.731], [7.21, 5.964, 12.152], [8.824, 0.057, 5.795], [3.452, 8.308, 12.959], [7.361, 10.34, 11.136], [10.455, 2.447, 10.971], [1.202, 10.078, 5.888], [2.55, 5.073, 7.968], [4.798, 6.534, 8.112], [0.04, 8.96, 14.371], [2.865, 6.581, 10.008], [6.364, 1.635, 5.823], [6.358, 4.388, 10.349], [6.475, 1.238, 7.406], [1.495, 7.243, 10.767], [3.366, 1.736, 6.177], [7.773, 1.135, 8.389], [0.888, 9.844, 7.478], [6.449, 4.516, 12.034], [8.456, 7.984, 7.055], [6.737, 3.186, 5.578], [4.832, 7.666, 12.413], [7.441, 0.037, 9.498], [1.851, 8.677, 5.294], [4.605, 3.565, 18.851], [4.503, 2.195, 22.508], [0.756, 9.744, 17.205], [7.936, 3.251, 18.765], [0.848, 8.606, 18.812], [2.752, 1.046, 22.932], [7.862, 1.606, 17.266], [7.557, 9.497, 13.813], [2.75, 10.112, 21.405], [6.255, 10.111, 21.403], [5.649, 2.131, 15.835], [4.502, 3.448, 20.926], [3.818, 3.789, 14.72], [6.255, 8.738, 22.873], [9.753, 8.737, 22.884], [8.014, 8.7, 20.921], [2.623, 9.762, 19.079], [2.75, 6.299, 22.933], [4.415, 10.057, 16.754], [4.503, 0.723, 21.117], [9.75, 4.857, 21.409], [8.002, 5.976, 21.113], [6.254, 1.046, 22.931], [9.679, 2.207, 18.938], [7.899, 8.607, 18.748], [4.502, 7.445, 22.505], [10.115, 5.907, 17.686], [0.994, 8.699, 20.921], [8.005, 3.45, 20.924], [9.667, 9.981, 19.23], [6.302, 9.908, 19.077], [8.37, 9.531, 16.964], [1.002, 0.726, 21.116], [2.749, 4.858, 21.411], [4.501, 5.973, 21.118], [0.954, 3.358, 18.762], [6.176, 2.202, 19.005], [6.254, 3.487, 22.879], [3.933, 1.775, 18.007], [8.005, 0.726, 21.113], [1.173, 1.743, 17.584], [9.588, 7.435, 18.94], [1.001, 3.448, 20.929], [2.748, 8.738, 22.873], [6.252, 6.298, 22.932], [8.005, 2.193, 22.507], [6.252, 4.859, 21.408], [6.718, 7.781, 12.843], [4.504, 8.698, 20.921], [6.827, 7.235, 17.805], [3.817, 9.95, 12.962], [8.77, 8.681, 15.189], [6.297, 4.646, 19.313], [8.344, 4.602, 17.276], [9.874, 4.678, 19.32], [8.004, 7.445, 22.504], [1.373, 7.026, 17.744], [9.748, 3.485, 22.883], [9.74, 0.733, 17.484], [2.574, 0.326, 17.23], [0.999, 7.446, 22.506], [2.742, 4.307, 19.287], [9.749, 6.294, 22.933], [9.753, 10.107, 21.407], [9.752, 1.042, 22.934], [1.0, 5.974, 21.118], [5.82, 0.867, 17.542], [0.9, 4.486, 17.114], [6.363, 4.584, 15.159], [7.256, 5.989, 16.322], [2.752, 3.488, 22.884], [1.002, 2.192, 22.511], [5.955, 0.425, 11.726], [0.589, 6.105, 11.323], [4.505, 8.988, 19.008], [9.187, 6.816, 16.129], [6.335, 8.814, 9.209], [2.291, 8.237, 11.802], [7.23, 7.234, 14.728], [3.156, 9.202, 10.09], [7.672, 1.658, 14.193], [1.698, 3.996, 10.307], [2.659, 5.913, 15.941], [3.631, 9.698, 14.98], [9.147, 4.607, 10.963], [0.507, 0.5, 12.761]]}, "structure_after_r2SCAN": {"cell_angstrom": [10.5, 10.5, 28.0], "elements": "O Si Si O O Si Si O O Si O O Si O O O O O Si O O O O O O O O O Si O O Si O O O Si Si O O O Si O O O Si O O Si O O Si Si Si O Si O O O O Si O O Si Si Si O Si Si O O O O Hf Hf O Hf Hf O O O Hf Hf O O O O O O O O O O Hf O O O Hf Hf Hf O O O O O O Hf O Hf O O O O O O O O O Hf Hf Hf O O O Hf O O O Hf O O Hf Hf Hf O O Hf O O Hf O O Hf O Hf O O Li O Li O O Li Sr Sr Sr Li Sr O", "tags": "10001011111010010011000010101010111011110000100001011100011010100010011012111211221212221212222112122111222112121122222121111112121121222211112211111111111111", "positions_angstrom": [[10.345, 0.032, 9.895], [2.773, 7.508, 5.948], [5.548, 6.995, 6.752], [3.584, 1.217, 7.693], [3.406, 0.596, 10.514], [3.217, 6.475, 8.458], [0.276, 0.0, 14.204], [4.178, 4.556, 16.739], [4.761, 9.717, 8.938], [4.26, 0.639, 11.945], [7.711, 2.609, 9.075], [2.497, 7.604, 7.547], [4.738, 3.764, 15.422], [8.548, 8.969, 5.79], [0.393, 4.509, 6.526], [7.222, 8.674, 10.983], [6.854, 7.806, 7.264], [10.115, 5.268, 8.889], [4.316, 0.733, 9.079], [4.736, 4.542, 12.302], [9.142, 8.653, 8.36], [6.147, 5.694, 5.99], [2.276, 0.732, 5.56], [8.913, 0.657, 7.327], [3.005, 7.846, 14.326], [10.33, 0.14, 5.182], [9.486, 0.704, 15.022], [8.212, 4.478, 7.233], [10.083, 0.967, 11.271], [4.796, 1.503, 5.41], [8.504, 0.67, 11.693], [2.027, 4.667, 6.48], [0.897, 8.225, 9.556], [7.29, 3.408, 12.485], [5.153, 2.062, 9.586], [0.05, 9.358, 8.78], [6.177, 3.244, 9.217], [2.204, 3.717, 12.094], [4.212, 2.03, 12.714], [1.696, 0.247, 14.973], [6.69, 4.342, 6.691], [7.545, 0.778, 5.066], [4.416, 7.71, 5.795], [2.776, 3.269, 6.07], [3.553, 3.538, 12.824], [5.593, 3.934, 7.833], [2.401, 5.958, 5.512], [9.656, 5.201, 7.342], [9.346, 6.672, 6.731], [7.062, 5.972, 12.132], [8.824, 0.057, 5.795], [3.297, 8.346, 12.863], [7.286, 10.283, 11.127], [10.26, 2.481, 10.83], [1.202, 10.078, 5.888], [2.55, 5.073, 7.968], [4.798, 6.534, 8.112], [-0.238, 8.943, 14.154], [2.832, 6.622, 9.993], [6.364, 1.635, 5.823], [6.328, 4.417, 10.284], [6.475, 1.238, 7.406], [1.423, 7.229, 10.736], [3.366, 1.736, 6.177], [7.773, 1.135, 8.389], [0.888, 9.844, 7.478], [6.3, 4.529, 11.964], [8.456, 7.984, 7.055], [6.737, 3.186, 5.578], [4.605, 7.727, 12.136], [7.402, 0.044, 9.479], [1.851, 8.677, 5.294], [4.135, 3.637, 18.582], [4.017, 2.266, 22.22], [0.29, 9.793, 16.95], [7.476, 3.352, 18.485], [0.374, 8.646, 18.538], [2.266, 1.118, 22.644], [7.432, 1.695, 16.947], [7.376, 9.544, 13.461], [2.264, 10.184, 21.116], [5.769, 10.182, 21.115], [5.234, 2.238, 15.597], [4.017, 3.519, 20.638], [3.431, 3.861, 14.431], [5.769, 8.809, 22.585], [9.267, 8.808, 22.596], [7.528, 8.771, 20.633], [2.15, 9.811, 18.826], [2.264, 6.37, 22.645], [4.014, 10.097, 16.6], [4.017, 0.794, 20.829], [9.264, 4.928, 21.121], [7.516, 6.047, 20.825], [5.768, 1.117, 22.643], [9.204, 2.286, 18.669], [7.421, 8.68, 18.488], [4.016, 7.517, 22.217], [9.646, 5.961, 17.379], [0.508, 8.771, 20.633], [7.519, 3.521, 20.636], [9.195, 10.045, 18.958], [5.857, 10.008, 18.825], [7.899, 9.615, 16.704], [0.516, 0.798, 20.828], [2.263, 4.93, 21.123], [4.015, 6.044, 20.83], [0.48, 3.432, 18.487], [5.734, 2.286, 18.743], [5.768, 3.559, 22.591], [3.491, 1.858, 17.731], [7.519, 0.798, 20.825], [0.725, 1.789, 17.359], [9.105, 7.501, 18.608], [0.515, 3.519, 20.641], [2.262, 8.81, 22.585], [5.766, 6.369, 22.644], [7.519, 2.264, 22.218], [5.766, 4.931, 21.12], [6.469, 7.792, 12.658], [4.018, 8.769, 20.633], [6.314, 7.325, 17.577], [3.692, 9.978, 12.932], [8.455, 8.778, 14.974], [5.82, 4.724, 19.013], [7.865, 4.711, 16.995], [9.396, 4.754, 19.021], [7.518, 7.517, 22.216], [0.91, 7.069, 17.47], [9.262, 3.556, 22.594], [9.3, 0.794, 17.263], [2.152, 0.389, 17.033], [0.513, 7.518, 22.217], [2.266, 4.388, 18.98], [9.263, 6.365, 22.645], [9.267, 10.179, 21.118], [9.266, 1.114, 22.646], [0.514, 6.045, 20.829], [5.403, 0.952, 17.304], [0.413, 4.523, 16.812], [5.922, 4.717, 14.884], [6.764, 6.118, 16.085], [2.266, 3.559, 22.596], [0.516, 2.264, 22.223], [5.85, 0.363, 11.657], [0.548, 6.08, 11.316], [4.054, 9.072, 18.709], [8.732, 6.865, 15.792], [6.365, 8.824, 9.152], [2.111, 8.307, 11.749], [6.688, 7.49, 14.61], [3.248, 9.092, 10.06], [7.321, 1.681, 14.104], [1.485, 3.92, 9.998], [2.242, 5.93, 15.75], [3.348, 9.711, 14.886], [9.085, 4.664, 11.049], [0.389, 0.539, 12.628]]}, "run_times": ["melt and quench of 2 cells with the learned potential PET-MAD, 64 runs (158 atoms): 2,682 to 5,552 s each on 4 vCPUs (AMD EPYC, Intel Xeon).", "r²SCAN relaxation, 128 runs (158 atoms): 75 to 1,528 s each on 16 vCPUs (AMD EPYC, Intel Xeon).", "HSE06 single point, 4 runs (158 atoms): 374 to 922 s each on 16 vCPUs (AMD EPYC, Intel Xeon)."]}